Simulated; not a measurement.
{"formula": "SnNb2O6", "space_group": "C2/c", "property": "refractive index and optical absorption", "method": {"name": "r²SCAN by independent particles, moved to HSE06's gap, without excitons, local fields, phonons or spin–orbit coupling", "program": "dft", "known_error": "In our tests on 54 crystals with direct gaps over 1.2 eV, it missed the refractive index measured below the gap by 3% on average, while Abbe numbers were about a quarter too high, and absorption near the edge was often only half the measured."}, "notes": ["The onsets share the error of HSE06's gap. In our tests on 25 oxides of early transition metals to which it gave 2 to 4 eV, HSE06 missed the measured gap, mostly an edge of absorption, by 0.4 eV on average, and was usually too wide.", "Coordinates of k are in the reciprocal axes of the conventional cell.", "The remaining notes are on the crystal's structure and ground state.", "The gap in r²SCAN is typically 20 to 30% too narrow, by our tests."], "values": {"refractive_index_at_long_wavelengths": 2.44, "electronic_permittivity": 5.94, "refractive_index_at_589_nm": 2.62, "refractive_index_at_589_nm_by_polarisation": {"at 35° from c": 2.48, "along b": 2.55, "at 37° from a": 2.81}, "birefringence_at_long_wavelengths": 0.221, "birefringence_at_589_nm": 0.33, "abbe_number": null, "onset_of_direct_absorption_at_1_per_μm_eV": 2.63, "onset_above_band_gap_eV": 0.13, "onset_of_direct_absorption_at_10_per_μm_eV": 2.86, "direct_absorption_at_589_nm_per_μm": 0, "efficiency_of_an_ideal_solar_cell_0.5_μm_thick_by_direct_absorption_percent": 9.3}, "structure": {"cell": {"a": 17.168, "b": 4.892, "c": 5.586, "beta": 91.39}, "sites": [["Sn", "4e", 0, 0.2273, 0.25], ["Nb", "8f", 0.1699, 0.2407, 0.6749], ["O", "8f", 0.0729, 0.0804, 0.5929], ["O", "8f", 0.1435, 0.4602, 0.9269], ["O", "8f", 0.2191, 0.0609, 0.3508]], "relaxed_in": "r²SCAN", "starting_structure": "a measured one from the Crystallography Open Database"}, "measured": ["The measured optical gap is about 2.33 eV, with about 2.45 eV in most powders from a flux, at an unstated temperature, by diffuse reflectance, taken here to be of the form with space group C2/c (Noureldine et al., Physical Chemistry Chemical Physics, 2014).", "A measured optical gap includes the effect of vibrations, which usually narrow it, by as much as 1 eV in the widest gaps. The exciton's binding lowers it too, and only some calculations include that. It can lie above a calculated one where the gap is indirect or forbidden, or where it is read from a Tauc plot, which depends on the kind of transition that is assumed."], "ground_state": {"method": "r²SCAN", "program": "dft", "energy_above_hull_meV_per_atom": 0, "magnetic_order": "none"}, "notes_on_the_results": {"notes": ["Every transition is moved up by 0.60 eV, which makes the least direct gap 2.63 eV, as in HSE06. The band gap in HSE06 is 2.50 eV, and without phonons nothing is absorbed between the two.", "The transition across r²SCAN's least direct gap, at a point near k = (0.99, 0.21, 0.05), is weak: its Kane energy 2|p|²/m is 0.27 eV, as a mean over polarisations. The first transition at that point whose mean Kane energy is 1 eV or more lies 0.19 eV higher.", "Some polarisation reaches 1 per μm at 2.63 eV, and at 2.86 eV all of them do, a spread of 0.22 eV.", "Up to 10 eV, the mean ε₂, smoothed, has peaks of 2.8 at 3.4 eV and 8.2 at 5.7 eV.", "The mean index rises by 0.2412 from 656 to 486 nm, for an Abbe number of 6.7, which doesn't count, since the crystal absorbs at or near those wavelengths.", "Sunlight (AM1.5G) offers 6.2 mA/cm² above the band gap of 2.50 eV, of which a film 500 nm thick on a mirror, with no reflection at its front, absorbs 4.6. With only the radiative loss of a perfect absorber with that gap, a film's efficiency would be 9.3%."]}, "run_times": {"this_property": ["HSE06 single point with band energies (18 atoms, 36 k-points, bands at 3 k-points): 85 s on 16 vCPUs (AMD EPYC).", "r²SCAN single point with independent-particle optics, 2 runs (18 atoms, 72 k-points): 38 s (1 k-point for the optics, 46 empty bands) and 20 min (72 empty bands) on 4 vCPUs (AMD EPYC).", "Together these used 1.7 vCPU-hours."]}}